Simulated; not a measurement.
{"fragment": "CH3N(C)CH2C(CH3)O", "formula": "C5H8NO", "face": "Ni(111)", "about": "Part of a network of reactions for the thermal atomic layer deposition of Ni on itself. The slab was cut from the crystal at rev-vdW-DF2's lattice (a = 3.497 Å), and is 6.1 Å thick, with its lowest 50% of atoms held. It's a magnet in rev-vdW-DF2, with up to 0.7 μB on an atom, and the learned potentials that proposed its structures take no spin. In rev-vdW-DF2's tests of this slab with Cl, CO and an adatom, a finer k-mesh than the energies' moved an energy of adsorption by up to 0.01 eV (0.8%), a wider cell (where the site was the same) by 0.007 eV (0.4%), and more held layers by 0.01 eV (0.6%), where the percentages are of those energies' mean size. r²SCAN+rVV10 makes the clean slab a stronger magnet than rev-vdW-DF2 does (0.81 μB an atom against 0.65), and can stand apart on it: counted from CH₄ and H₂, it puts a C atom 0.48 eV higher, against at most 0.13 on the pure metals without spin.", "method": "Plane-wave PAW DFT. rev-vdW-DF2 made the structures and vibrations, from starts that learned potentials proposed, and r²SCAN+rVV10, optB88-vdW and RPBE are single points on those structures. optB88-vdW is close kin to rev-vdW-DF2, so their agreement shows little, and RPBE has no dispersion, so it binds large fragments too weakly. A star marks what is adsorbed. Each fragment is alone in its cell on a clean face, where a film that grows is crowded and rough. Energies are electronic, with no zero-point energy unless they say so. The slab is Ni64, with its lowest 32 atoms held, in a cell of 0.85 nm² by 22.5 Å, with a dipole correction. Its k-mesh is 2×2 shifted for structures and 3×3 shifted for energies, which are extrapolated from a Gaussian smearing of 0.2 eV. Each energy had a search for lower electronic states. rev-vdW-DF2's also tested for a magnet, and the other methods have spin only where it found one. Free molecules and solids were relaxed in rev-vdW-DF2 too, in cells and meshes of their own, and each method has one cutoff for them and the slab. Atoms count as bonded within 1.22 times the sum of their covalent radii plus 0.1 Å, and hollows of different stacking aren't told apart. Wavenumbers are with the slab held still, so by the reduced mass the stretch of a bond to one of its atoms is too low, by up to about half where that atom is much the lighter.", "search": "The learned potential PET-MAD relaxed 112 starts, which were made by docking it at random sites. It then tried 96 changes to the lowest. Another learned potential relaxed 144 more starts. DFT relaxed 5 of the proposed structures.", "known_errors": ["Against 9 binding energies of H, O and small molecules on Ru, Rh and Ir, derived from measurements, the mean absolute error was 0.33 eV (29% of the mean size) in rev-vdW-DF2, 0.49 (43%) in r²SCAN+rVV10, 0.33 (29%) in optB88-vdW and 0.29 (25%) in RPBE. In rev-vdW-DF2, all of them were too strong. RPBE's error is mostly that of NH₃ and two alkanes, which it binds too weakly or not at all. In rev-vdW-DF2, 7 differences between them of over 0.2 eV (0.61 on average) were 25% off, and 100% had the right sign. So rev-vdW-DF2 missed our pass mark (0.2 eV and 25%, with differences under 50% off and 85% right in sign). Trends between faces are barely tested. No measured case had a halogen, a precursor or a large ligand, or was on Mo or a compound.", "A random 75 early fragments were searched again, about three times as hard and from another seed. In rev-vdW-DF2 that found a state over 0.1 eV lower (3% of a mean formation energy) in 6 of them, by at most 0.8 eV. The larger ones among them had had about 50 to 65 starts on PET-MAD, where later ones have 112."], "first_starts_that_became_something_else_on_PET-MAD": {"CH3C(CH2)O* + CH3NC*": 6, "cyclo[C(CH3)(O)CH2N(CH3)C]*": 2}, "formation_energy_eV": {"reaction": "5 CH4(g) + NH3(g) + H2O(g) → CH3N(C)CH2C(CH3)O* + 8.5 H2(g)", "rev-vdW-DF2": 4.76, "r²SCAN+rVV10": 5.34, "optB88-vdW": 4.67, "RPBE": 7.42, "range": "2.75 eV, 50% of their mean size (0.67 eV without RPBE)", "signs": "agree"}, "in_rev-vdW-DF2": {"bonded": "C to 3 Ni; C to 1 Ni; O to 2 Ni", "bonds_to_the_slab_Å": {"C1–Ni(s)": [1.82, 1.83, 1.98], "C10–Ni(s)": [2.0], "O15–Ni(s)": [1.94, 2.1]}, "own_bonds_Å": {"C1–N2": 1.34, "N2–C3": 1.47, "N2–C7": 1.46, "C7–C10": 1.56, "C10–C11": 1.52, "C10–O15": 1.37}, "bader_charge_e": -0.68, "bader_charges_e": {"C1": 0.12, "N2": -1.1, "C3": 0.33, "C7": 0.33, "C10": 0.45, "C11": 0.01, "O15": -1.01}, "work_function_eV": {"clean": 5.33, "with_it": 3.97}, "d_band_centre_of_the_bonded_atoms_when_clean_eV": -1.46, "moment_of_the_cell_μB": {"clean": 41.45, "with_it": 39.3}, "largest_move_of_a_slab_atom_Å": 0.18, "wavenumbers_cm-1": "67 107 124 135 161 207 236 249 265 289 346 356 433 472 497 556 666 765 874 890 925 996 1072 1083 1093 1121 1156 1230 1286 1336 1364 1390 1400 1408 1428 1433 1474 2862 2910 2916 2922 2973 2995 3007 3043", "poses_and_their_eV_above_it_on_the_structures_mesh": [["C to 3 Ni; C to 1 Ni; O to 2 Ni", 0.0], ["C to 3 Ni; C to 1 Ni; O to 2 Ni", 0.06], ["C to 3 Ni; C to 1 Ni; O to 2 Ni", 0.17]], "structure_Å": "C1 0.00 0.00 1.24; N2 -0.32 -0.07 2.54; C3 -0.02 1.04 3.44; H4 0.20 0.66 4.44; H5 -0.88 1.73 3.48; H6 0.86 1.58 3.04; C7 -1.42 -0.96 2.89; H8 -1.12 -2.01 2.78; H9 -1.66 -0.78 3.95; C10 -2.71 -0.69 2.05; C11 -3.92 -1.22 2.79; H12 -3.81 -2.30 3.01; H13 -4.85 -1.07 2.22; H14 -4.03 -0.67 3.75; O15 -2.81 0.62 1.67; Ni(s) -0.14 -1.33 0.00; Ni(s) -1.39 0.88 0.14; Ni(s) 1.11 0.87 0.09; Ni(s) -2.63 -1.36 0.17; Ni(s) -3.88 0.88 0.07"}, "run_times": ["a search for a fragment's poses with the learned potential PET-MAD (79 atoms): 494 s on 16 vCPUs (AMD EPYC).", "relaxations with a learned potential, and not DFT (79 atoms): 25 s on one shared H100.", "rev-vdW-DF2 relaxation of a slab, 6 runs (64 to 79 atoms): 78 to 1,040 s each on 16 vCPUs (AMD EPYC, Intel Xeon).", "rev-vdW-DF2 single point on a slab, with a search for lower electronic states, 3 runs (64 to 79 atoms): 145 to 168 s each on 16 vCPUs (AMD EPYC, Intel Xeon).", "r²SCAN+rVV10 single point on a slab, with a search for lower electronic states, 2 runs (64 to 79 atoms): 550 to 591 s each on 16 vCPUs (Intel Xeon).", "optB88-vdW single point on a slab, with a search for lower electronic states, 2 runs (64 to 79 atoms): 158 to 287 s each on 16 vCPUs (AMD EPYC, Intel Xeon).", "RPBE single point on a slab, with a search for lower electronic states, 2 runs (64 to 79 atoms): 161 to 316 s each on 16 vCPUs (Intel Xeon).", "rev-vdW-DF2 force constants of an adsorbate by finite differences in the DFT code, 3 runs (79 atoms): 566 to 925 s each on 16 vCPUs (AMD EPYC, Intel Xeon)."]}